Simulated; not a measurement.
{"formula": "Ba2ZnSbN", "space_group": "P2_1/m", "property": "spin–orbit splittings at the band edges", "method": {"name": "r²SCAN with spin–orbit coupling", "program": "dft", "known_error": "In our tests on 11 semiconductors with no atom heavier than tellurium, r²SCAN's split-off energies were typically 5% under the measured ones (in Carrier and Wei, arXiv:cond-mat/0403409), while its gaps are usually too narrow, and its spin splittings have had only one test against measurement (Sakano et al., arXiv:1205.3005)."}, "notes": ["The bands, and so the gap, were made self-consistent with spin–orbit coupling, with no atom moved.", "The crystal has an inversion, which with time reversal keeps every level twofold, so no band's spins are split.", "Coordinates of k are in the reciprocal axes of the conventional cell.", "The remaining notes are on the crystal's structure and ground state.", "Without spin–orbit coupling, a narrow gap in r²SCAN+rVV10 of a compound of Sb, Te, Hg or Tl can be too wide as well as too narrow."], "values": {"r²SCAN_gap_without_the_coupling_eV": 0.64, "r²SCAN_gap_with_the_coupling_eV": 0.62, "valence_top_at": "Γ", "conduction_bottom_at": "near k = (0.37, 0.48, −0.33)", "valence_spin_splitting_meV": 0, "valence_spin_splitting_coefficient_α_eV_Å": 0, "conduction_spin_splitting_meV": 0, "conduction_spin_splitting_coefficient_α_eV_Å": 0}, "structure": {"cell": {"a": 7.335, "b": 4.35, "c": 9.362, "beta": 108.84}, "sites": [["Ba", "2e", 0.1893, 0.25, 0.3709], ["Ba", "2e", 0.201, 0.25, 0.9654], ["Zn", "2e", 0.5541, 0.25, 0.7582], ["Sb", "2e", 0.6644, 0.25, 0.3005], ["N", "2e", 0.8281, 0.25, 0.831]], "relaxed_in": "r²SCAN+rVV10", "starting_structure": "a calculated one from the Alexandria database"}, "ground_state": {"method": "r²SCAN+rVV10", "program": "dft", "energy_above_hull_meV_per_atom": 0, "magnetic_order": "none"}, "notes_on_the_results": {"notes": ["Without the coupling, neither edge is a threefold level that lies clear of the other bands, so no split-off energy is given."]}, "run_times": {"this_property": ["r²SCAN single point, 2 runs (10 atoms): 12 s (36 k-points) and 23 s (140 k-points) on 4 vCPUs (AMD EPYC).", "r²SCAN single point with band energies (10 atoms, 96 k-points, bands at 119 k-points): 12 s on 16 vCPUs (AMD EPYC).", "r²SCAN single point with band energies (10 atoms, 96 k-points, bands at 31 k-points): 24 s on 4 vCPUs (AMD EPYC).", "r²SCAN+SOC single point with band energies (10 atoms, 48 k-points, with a search for the band edges over many further k-points): 25 s on 16 vCPUs (AMD EPYC).", "Together these used 14 vCPU-minutes."]}}